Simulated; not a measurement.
{"series": "Knocking atoms off a rearranged form of amorphous InGaZnO₄ with OH, then modified (OH replaced by Cl: 4 in the cell, or 3.4 per nm²), along the normal", "what_changes": "the kicked atoms", "about": "These values are gathered from the members' own records, and the series may have further members that aren't given here. A pair of members is compared in the methods that have both. The methods disagree on it if two put it in opposite orders, each by more than any stated margin, and it's otherwise too close to tell if one is within that margin. Signs are counted likewise. A percentage is null where the mean size is within the margin. Agreement between methods doesn't show that they're right.", "quantities": [{"quantity": "the least kick that takes it off, in eV", "methods_and_checks": ["Molecular dynamics in r²SCAN in VASP, on few k-points, with each threshold found to within 3%. Where surfaces are compared, each has one site, chosen for its few bonds to the host, and beside a foreign atom if any is. It needn't be the easiest site. A group's atoms all get the same velocity, and the threshold for a recoil of just one of them could be quite different. A sample was searched again in other functionals. Three thresholds in r²SCAN were checked against electron-beam damage. A threshold's largest part is the energy to free an atom, which was checked by 24 elements' cohesive energies, without zero-point or spin–orbit terms. In r²SCAN those are a mean of 0.36 eV (6%) off, and the differences between elements 0.51 eV (25%), of which 94% have the right sign. The three thresholds meet the marks that were set beforehand, and those differences miss theirs, of 20%. Neither check has a surface of this sort, so it's unchecked."], "members": [{"member": "InCl from atom 71, with 4 bonds to O", "note": "InCl(OH) leaves. Its own record lists doubts.", "r²SCAN": 13.7}, {"member": "Zn from atom 80, with 4 bonds to Cl and O", "note": "ZnO leaves. It probably has to squeeze past another atom.", "r²SCAN": 14.2}, {"member": "ZnCl from atom 80, with 4 bonds to O and Zn", "note": "ZnClO leaves. Its own record lists doubts.", "r²SCAN": 17.4}]}, {"quantity": "the frozen removal energy, in eV", "methods_and_checks": ["In VASP, on few k-points. The energy to take the kicked atoms far away with every atom frozen, theirs and the slab's, as single points on the r²SCAN structure. The slab and the free atoms are each neutral, and each the lowest that a few starting spins led to. The other methods start from r²SCAN's electronic states, and only rVV10 has long-range dispersion. Nothing relaxes, so it's more than a desorption energy. It can't be measured."], "members": [{"member": "InCl from atom 71, with 4 bonds to O", "note": "Its own record lists doubts.", "r²SCAN": 8.07, "r²SCAN+rVV10": 8.45, "PBEsol": 7.69, "RPBE": 6.03, "HSE06": 8.1}, {"member": "Zn from atom 80, with 4 bonds to Cl and O", "r²SCAN": 7.68, "r²SCAN+rVV10": 7.89, "PBEsol": 7.44, "RPBE": 5.92, "HSE06": 7.79}, {"member": "ZnCl from atom 80, with 4 bonds to O and Zn", "note": "Its own record lists doubts.", "r²SCAN": 7.0, "r²SCAN+rVV10": 7.33, "PBEsol": 6.88, "RPBE": 5.24, "HSE06": 6.68}], "agreement": {"margin": 0.1, "all methods": {"on_each_member's_sign": {"agree": 3, "disagree": 0}, "on_each_pair's_order": {"agree": 3, "disagree": 0}}, "r²SCAN+rVV10 against r²SCAN": {"on_each_member's_sign": {"agree": 3, "disagree": 0}, "on_each_pair's_order": {"agree": 3, "disagree": 0}, "mean_difference": 0.307, "mean_absolute_difference_as_percent_of_the_mean_size": 4.0, "mean_absolute_difference_in_changes_between_members_as_percent_of_their_mean_size": 15.9}, "PBEsol against r²SCAN": {"on_each_member's_sign": {"agree": 3, "disagree": 0}, "on_each_pair's_order": {"agree": 3, "disagree": 0}, "mean_difference": -0.247, "mean_absolute_difference_as_percent_of_the_mean_size": 3.3, "mean_absolute_difference_in_changes_between_members_as_percent_of_their_mean_size": 24.3}, "RPBE against r²SCAN": {"on_each_member's_sign": {"agree": 3, "disagree": 0}, "on_each_pair's_order": {"agree": 3, "disagree": 0}, "mean_difference": -1.85, "mean_absolute_difference_as_percent_of_the_mean_size": 24.4, "mean_absolute_difference_in_changes_between_members_as_percent_of_their_mean_size": 26.2}, "HSE06 against r²SCAN": {"on_each_member's_sign": {"agree": 3, "disagree": 0}, "on_each_pair's_order": {"agree": 3, "disagree": 0}, "mean_difference": -0.06, "mean_absolute_difference_as_percent_of_the_mean_size": 2.0, "mean_absolute_difference_in_changes_between_members_as_percent_of_their_mean_size": 40.2}}}]}